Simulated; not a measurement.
{"series": "Loss of H from TaHₙ as a radical, in the gas", "what_changes": "the number of ligands, n", "about": "These values are gathered from the members' own records, and the series may have further members that aren't given here. A pair of members is compared in the methods that have both. The methods disagree on it if two put it in opposite orders, each by more than any stated margin, and it's otherwise too close to tell if one is within that margin. Signs are counted likewise. A percentage is null where the mean size is within the margin. Agreement between methods doesn't show that they're right.", "quantities": [{"quantity": "the reaction's enthalpy at 298 K, in kJ/mol", "methods_and_checks": ["Single points, in Gaussian bases, on PBE0-D3(BJ) structures, with shared vibrational and spin–orbit terms. CCSD(T) is in a triple-zeta basis, with MP2's correction to quadruple zeta. A member may never have been made. The check that follows covers only the members that are marked as within it. On 30 measured transition metals' bond enthalpies (nearly all to F, Cl or methyl, and none of them to Zr or Hf), ωB97M-V is off by a mean of 18 kJ/mol (4.8%), and passes the marks that were set beforehand."], "members": [{"member": "TaH5", "note": "The DFT code warned of TaH4 in CCSD(T) (reference not lowest), so that method's value is less sure.", "ωB97M-V": 258.7, "PBE0-D3(BJ)": 255.8, "r²SCAN-D4": 265.5, "ωB97M(2)": 264.6, "CCSD(T)": 263.5}, {"member": "TaH4", "note": "TaH3 has a degenerate ground state, whose spin–orbit lowering (about 10 kJ/mol to first order) is treated only roughly, and may be missed in part or wholly. Every method shares that error. The DFT code warned of TaH4 in CCSD(T) (reference not lowest), so that method's value is less sure.", "ωB97M-V": 306.2, "PBE0-D3(BJ)": 292.2, "r²SCAN-D4": 296.0, "ωB97M(2)": 301.9, "CCSD(T)": 302.7}, {"member": "TaH3", "note": "TaH3 has a degenerate ground state, whose spin–orbit lowering (about 10 kJ/mol to first order) is treated only roughly, and may be missed in part or wholly. Every method shares that error. The DFT code warned of TaH2 in CCSD(T) (reference not lowest), so that method's value is less sure.", "ωB97M-V": 313.1, "PBE0-D3(BJ)": 299.0, "r²SCAN-D4": 304.5, "ωB97M(2)": 312.7, "CCSD(T)": 313.1}, {"member": "TaH2", "note": "TaH has a degenerate ground state, whose spin–orbit lowering (about 31 kJ/mol to first order) is treated only roughly, and may be missed in part or wholly. Every method shares that error. The methods disagree on the spin of TaH: the quintet is lower in PBE0-D3(BJ) and r²SCAN-D4. Every value is for the triplet. The DFT code warned of TaH2 in CCSD(T) (reference not lowest), so that method's value is less sure.", "ωB97M-V": 294.0, "PBE0-D3(BJ)": 308.9, "r²SCAN-D4": 309.8, "ωB97M(2)": 302.3, "CCSD(T)": 288.6}, {"member": "TaH", "note": "TaH has a degenerate ground state, whose spin–orbit lowering (about 31 kJ/mol to first order) is treated only roughly, and may be missed in part or wholly. Every method shares that error. The methods disagree on the spin of TaH: the quintet is lower in PBE0-D3(BJ) and r²SCAN-D4. Every value is for the triplet. Ta has a degenerate ground state, whose spin–orbit lowering (about 47 kJ/mol to first order) is treated only roughly, and may be missed in part or wholly. Every method shares that error.", "ωB97M-V": 219.3, "PBE0-D3(BJ)": 225.7, "r²SCAN-D4": 248.6, "ωB97M(2)": 221.4, "CCSD(T)": 221.5}], "agreement": {"margin": 4.0, "all methods": {"on_each_member's_sign": {"agree": 5, "disagree": 0}, "on_each_pair's_order": {"agree": 8, "disagree": 2}}, "PBE0-D3(BJ) against ωB97M-V": {"on_each_member's_sign": {"agree": 5, "disagree": 0}, "on_each_pair's_order": {"agree": 8, "disagree": 2}, "mean_difference": -1.94, "mean_absolute_difference_as_percent_of_the_mean_size": 3.8, "mean_absolute_difference_in_changes_between_members_as_percent_of_their_mean_size": 33.3}, "r²SCAN-D4 against ωB97M-V": {"on_each_member's_sign": {"agree": 5, "disagree": 0}, "on_each_pair's_order": {"agree": 8, "disagree": 2}, "mean_difference": 6.62, "mean_absolute_difference_as_percent_of_the_mean_size": 5.1, "mean_absolute_difference_in_changes_between_members_as_percent_of_their_mean_size": 44.0}, "ωB97M(2) against ωB97M-V": {"on_each_member's_sign": {"agree": 5, "disagree": 0}, "on_each_pair's_order": {"agree": 9, "disagree": 0, "too_close_to_tell": 1}, "mean_difference": 2.32, "mean_absolute_difference_as_percent_of_the_mean_size": 1.5, "mean_absolute_difference_in_changes_between_members_as_percent_of_their_mean_size": 13.4}, "CCSD(T) against ωB97M-V": {"on_each_member's_sign": {"agree": 5, "disagree": 0}, "on_each_pair's_order": {"agree": 10, "disagree": 0}, "mean_difference": -0.38, "mean_absolute_difference_as_percent_of_the_mean_size": 1.1, "mean_absolute_difference_in_changes_between_members_as_percent_of_their_mean_size": 11.1}}}, {"quantity": "the length of the bond that breaks, in Å", "methods_and_checks": ["Relaxed in PBE0-D3(BJ), in the DFT code. On 33 measured gas-phase bond lengths, PBE0-D3(BJ) is off by a mean of 0.009 Å (0.5%), and passes the marks that were set beforehand."], "members": [{"member": "TaH5", "PBE0-D3(BJ)": 1.78}, {"member": "TaH4", "PBE0-D3(BJ)": 1.76}, {"member": "TaH3", "PBE0-D3(BJ)": 1.788}, {"member": "TaH2", "PBE0-D3(BJ)": 1.781}, {"member": "TaH", "PBE0-D3(BJ)": 1.738}]}]}